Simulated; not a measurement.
{"formula": "Co2MnSe4", "space_group": "C2/m", "property": "band gap", "method": {"name": "HSE06, without phonons or spin–orbit coupling", "program": "dft", "known_error": "In our tests HSE06 and r²SCAN disagreed on which magnets are half-metals, as on Co₂MnSi and Co₂FeSi, and we have no test of one spin's gap against measurement."}, "notes": ["HSE06 exaggerates a metal's splitting of the spins, and can make a half-metal of one that really has no such gap, or no moments.", "The calculation keeps the crystal's symmetry, so it could miss a gap that needs orbitals or charges to order, or atoms to pair.", "The remaining notes are on the crystal's structure and ground state.", "Without a U, r²SCAN can turn an insulating sulfide or selenide with moments into a metal, as r²SCAN did GaV₄S₈ in our tests, though most such metals had no gap in HSE06 either.", "r²SCAN can give a metal moments that are too large, or that the real one lacks, and can choose the wrong order."], "values": {"band_gap_eV": 0.0, "gap_of_one_spin_eV": 1.81}, "structure": {"cell": {"a": 12.826, "b": 3.611, "c": 6.245, "beta": 118.58}, "sites": [["Co", "4i", 0.2524, 0, 0.2423], ["Mn", "2a", 0, 0, 0], ["Se", "4i", 0.1407, 0, 0.8073], ["Se", "4i", 0.3599, 0, 0.6886]], "relaxed_in": "r²SCAN", "starting_structure": "a calculated one from the Alexandria database"}, "ground_state": {"method": "r²SCAN", "program": "dft", "energy_above_hull_meV_per_atom": 46, "band_gap_eV": 0.0, "magnetic_order": "ferromagnetic"}, "notes_on_the_results": {"notes": ["It is a half-metal in HSE06: the minority spin has a gap of 1.81 eV, with the Fermi level about 0.3 eV above the gap's lower edge.", "In r²SCAN it is a half-metal too."]}, "run_times": {"this_property": ["HSE06 single point with band energies, 2 runs (7 atoms, 135 k-points, bands at 12 k-points, spin-polarised): 64 to 73 s each on 16 vCPUs (AMD EPYC).", "PBEsol+U single point, 6 runs (7 atoms, 30 k-points, spin-polarised): 7 to 11 s each on 4 vCPUs (AMD EPYC), summing to 53 s.", "PBEsol+U search for the lowest filling of the orbitals (7 atoms, 30 k-points, spin-polarised, light settings): 16 s on 4 vCPUs (AMD EPYC).", "Together these used 41 vCPU-minutes."]}}